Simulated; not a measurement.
{"formula": "YPtZnGe2", "space_group": "I-4m2", "property": "electric field gradients and quadrupole couplings", "method": {"name": "r²SCAN", "program": "dft", "known_error": "These runs use's own PAW data, which differ from the ground state's."}, "notes": ["The gradients are for atoms at rest. Vzz is the tensor's principal value of largest size. A coupling is the size of eQVzz/h, for the isotope's tabulated quadrupole moment Q (Stone, IAEA, INDC(NDS)-0833, 2021).", "Spin–orbit coupling is left out, which can move the gradients at and beside Pt. In our tests it moved some heavy elements' by next to nothing, and Bi's in Bi₂Se₃ by over half.", "We haven't compared a gradient at Pt with measurement, so the known error doesn't cover it."], "caution": "Some of these results are doubtful; see the notes after them.", "values": {"sites": {"Y": {"Vzz_1e21_V_per_m2": 0.39, "asymmetry": 0.0}, "Pt": {"Vzz_1e21_V_per_m2": -6.49, "asymmetry": 0.0, "Vzz_axis": "along c"}, "Zn": {"Vzz_1e21_V_per_m2": -0.95, "asymmetry": 0.0, "isotope": "67Zn", "quadrupole_coupling_size_MHz": 2.81, "highest_NQR_line_MHz": 0.844}, "Ge": {"Vzz_1e21_V_per_m2": 5.35, "asymmetry": 0.05, "isotope": "73Ge", "quadrupole_coupling_size_MHz": 25.3, "highest_NQR_line_MHz": 4.22}}}, "structure": {"cell": {"a": 4.102, "c": 10.68}, "sites": [["Y", "2a", 0, 0, 0], ["Pt", "2c", 0, 0.5, 0.25], ["Zn", "2d", 0, 0.5, 0.75], ["Ge", "4e", 0, 0, 0.3866]], "relaxed_in": "r²SCAN", "starting_structure": "a guess, made by putting other elements into a known structure and scaling its cell"}, "ground_state": {"method": "r²SCAN", "program": "dft", "energy_above_hull_meV_per_atom": 49, "magnetic_order": "none"}, "notes_on_the_results": {"notes": ["By Löwdin's projections in the DFT code, Pt's d orbitals hold 9.11 electrons, and dxy + dx²−y² − (dxz + dyz)/2 − dz² is +0.09, with z along the axis of Vzz. These counts move charge from anions to cations, so they compare only between sites with like neighbours, and to about 0.03 electron. A positive imbalance makes Vzz more positive, but uneven p orbitals, which aren't counted, often outweigh it.", "The gradient at Pt is what is left of large parts that cancel.", "At Y, Zn and Ge, a coarser mesh of k-points may change the gradient by up to a quarter, or by 0.04 × 10²¹ V/m² where it is small."]}, "run_times": {"this_property": ["r²SCAN single point with electric field gradients (5 atoms, 4,608 k-points): 56 s on 4 vCPUs (Intel Xeon).", "r²SCAN single point with electric field gradients on a coarser k-mesh as a check (5 atoms, 2,048 k-points): 13 s on 4 vCPUs (Intel Xeon).", "r²SCAN single point (5 atoms, 972 k-points): 19 s on 4 vCPUs (AMD EPYC).", "Together these used 5.9 vCPU-minutes."]}}